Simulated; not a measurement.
{"subject": "Diffusion of Li along the coincidence interface of Cu(111) with Ta-terminated WC-type TaN(0001)", "series": ["Solutes and the host's own atoms diffusing along the coincidence interface of Cu(111) with Ta-terminated WC-type TaN(0001), in which the moving element changes", "Diffusion of Li along interfaces of Cu (fcc), in which the liner or cap changes"], "method": "Plane-wave PAW r²SCAN, at a cutoff of 510 eV, with no spin–orbit coupling, zero-point energy, tunnelling or entropy. The periodic cell has 147 sites and one defect, 8.8 Å from its images. Its size is fixed, as are the atoms at its second interface, 14.7 Å away through the Cu and 11.0 Å on the other side. The perfect crystal's cell has 108 sites, and meshes that are about as dense. A learned potential proposed the defect's forms and the hops between them, some of several atoms at once, from 4.5 Å into the Cu, where heights are negative, to 1.0 Å beyond the interface. The guest wasn't tried on the sites of the TaN or inside that, where it may lie lower. An optimiser of ours then relaxed on r²SCAN's forces the forms that might be lowest, and the forms and saddles of the lowest routes, aiming at 0.03 eV/Å, on 6 k-points and with a Gaussian smearing of 0.25 eV. Those runs had no spin. Hops in which atoms pass from site to site in a ring round the cell were left out. Each relaxed hop was traced from end to end, in steps that move no atom by more than about 1 Å, so a short one may have no points but its ends and its top. No frequencies were calculated. Each energy is a single point on 33 k-points, with a search for lower electronic states, extrapolated from a smearing of 0.15 eV. There the program solves a few k-points and interpolates to the rest, and the search's trials take a coarser mesh. The other methods are such single points on r²SCAN's deciding structures, on 33 k-points, scaled to their own volume of Cu: PBEsol (480 eV, lengths × 0.9964) and RPBE (480 eV, lengths × 1.0269). Lengths, charges and moments are r²SCAN's. A route is a chain of hops that carries Li on without end, at least partly along the named direction, and its migration barrier is its highest point over that defect's lowest form. A guest and its vacancy or extra atom travel together, within about half the cell's width, so routes on which they part are left out. Each activation energy counts from the lowest state in its own cell, so where the interface binds the mover it can have a higher one than the crystal and still carry more. An activation energy adds the cost of forming that defect from the lowest state of Li in the same cell, with the host's atoms taken from or given to the perfect crystal.", "known_errors": "In random cases without a gap, a second search, twice as hard and on another potential, changed the easiest direction's value by 0.03 eV on average (2% of the mean value), and by over 0.1 eV in 4 of 32, and the other direction's by 0.02 eV on average (1% of the mean value), and by over 0.1 eV in 3 of 32. In tests, mostly of metals' grain boundaries, a new search in a cell of about twice the area changed the easiest direction's value by 0.15 eV on average (8% of the mean value), and by over 0.1 eV in 7 of 12, and the other direction's by 0.13 eV on average (6% of the mean value), and by over 0.1 eV in 3 of 11. One ordered boundary or interface at 0 K isn't a real one, which is more disordered and has many routes.", "lab_check": "This sort missed its lab check, of activation energies along wires' interfaces. Differences between liners or caps were off by 0.39 eV, or 128% of their measured size. Real liners and caps are often amorphous, and ours are crystals.", "clean_interface": {"method": "r²SCAN", "surface_cells_of_wire_and_partner": [4, 3], "angle_between_their_shortest_lattice_vectors_deg": 30.0, "wire_strain_percent": 0, "partner_principal_strains_percent": [-0.6, -0.6], "wire_thickness_A": 14.7, "partner_thickness_A": 11.0, "wire_atoms_in_a_full_layer": 12, "wire_atoms_added_at_the_interface": 0, "wires_outer_layers": [{"atoms": 12, "spacing_from_the_partners_first_layer_A": 2.31}], "pairs_across_the_interface": {"Cu-N": {"shortest_A": 3.84}, "Cu-Ta": {"shortest_A": 2.54, "within_3.62_A": {"pairs_per_nm2": 54.2, "mean_A": 2.9}}}, "work_of_separation_J_m2": 3.86, "work_of_parting_one_layer_within_the_wire_J_m2": 3.1, "found_by": "learned potentials' searches over translations and the number of the wire's atoms, with the lowest forms relaxed in r²SCAN. The orientation and termination were chosen, and the interface was kept sharp."}, "doubts": ["Some of these results are doubtful; see the notes after them."], "in_the_perfect_crystal": [{"defect": "Li on a site", "searched": {"PET-MAD": {"starts": 5, "forms": 1}, "r²SCAN": {"forms": 1}}, "forms": [{"form": "A", "Li": {"neighbours_A": {"Cu": [2.54, 2.54, 2.54, 2.54, 2.54, 2.54, 2.54, 2.54, 2.54, 2.54, 2.54, 2.54]}, "next_atom_beyond_those_A": 3.56, "Voronoi_volume_A3": 11.6, "from_the_nearest_Cu_site_A": 0.0, "Bader_charge_e": 0.84}, "over_the_lowest_form_eV": {"r²SCAN": 0.0}}], "lowest_form_over_the_lowest_state_of_Li_here_eV": {"r²SCAN": 0.0, "PBEsol": 0.0, "RPBE": 0.0}}, {"defect": "Li in place of Cu, with one Cu vacancy", "searched": {"PET-MAD": {"starts": 20, "forms": 9, "paths": 26}, "r²SCAN": {"forms": 9, "paths": 2, "further_tops_looked_at": 8}}, "forms": [{"form": "A", "Li": {"neighbours_A": {"Cu": [2.5, 2.5, 2.5, 2.5, 2.53, 2.53, 2.59, 2.59, 2.59, 2.59, 2.65]}, "next_atom_beyond_those_A": 3.43, "Voronoi_volume_A3": 12.8, "from_the_nearest_Cu_site_A": 0.14, "Bader_charge_e": 0.84}, "emptiest_Cu_site_before_it_was_emptied": {"neighbours_A": {"Cu": [2.53, 2.53, 2.53, 2.53, 2.53, 2.53, 2.53, 2.53, 2.53, 2.53, 2.53, 2.53]}, "next_atom_beyond_those_A": 3.58, "Voronoi_volume_A3": 11.4}, "nearest_atom_to_that_site_now_A": 2.39, "Li_to_that_A": 2.39, "over_the_lowest_form_eV": {"r²SCAN": 0.0}}, {"form": "B", "Li": {"neighbours_A": {"Cu": [2.53, 2.53, 2.53, 2.53, 2.54, 2.54, 2.54, 2.54, 2.54, 2.54, 2.55, 2.56]}, "next_atom_beyond_those_A": 3.55, "Voronoi_volume_A3": 11.6, "from_the_nearest_Cu_site_A": 0.02, "Bader_charge_e": 0.84}, "emptiest_Cu_site_before_it_was_emptied": {"neighbours_A": {"Cu": [2.53, 2.53, 2.53, 2.53, 2.53, 2.53, 2.53, 2.53, 2.53, 2.53, 2.53, 2.53]}, "next_atom_beyond_those_A": 3.58, "Voronoi_volume_A3": 11.4}, "nearest_atom_to_that_site_now_A": 2.48, "Li_to_that_A": 5.04, "over_the_lowest_form_eV": {"r²SCAN": 0.02}}, {"form": "C", "Li": {"neighbours_A": {"Cu": [2.54, 2.54, 2.54, 2.54, 2.54, 2.54, 2.54, 2.54, 2.54, 2.54, 2.54, 2.54]}, "next_atom_beyond_those_A": 3.56, "Voronoi_volume_A3": 11.6, "from_the_nearest_Cu_site_A": 0.01, "Bader_charge_e": 0.84}, "emptiest_Cu_site_before_it_was_emptied": {"neighbours_A": {"Cu": [2.53, 2.53, 2.53, 2.53, 2.53, 2.53, 2.53, 2.53, 2.53, 2.53, 2.53, 2.53]}, "next_atom_beyond_those_A": 3.58, "Voronoi_volume_A3": 11.4}, "nearest_atom_to_that_site_now_A": 2.5, "Li_to_that_A": 6.19, "over_the_lowest_form_eV": {"r²SCAN": 0.04}}, {"form": "D", "Li": {"neighbours_A": {"Cu": [2.53, 2.53, 2.54, 2.54, 2.54, 2.54, 2.54, 2.54, 2.54, 2.55, 2.55, 2.55]}, "next_atom_beyond_those_A": 3.55, "Voronoi_volume_A3": 11.6, "from_the_nearest_Cu_site_A": 0.01, "Bader_charge_e": 0.84}, "emptiest_Cu_site_before_it_was_emptied": {"neighbours_A": {"Cu": [2.53, 2.53, 2.53, 2.53, 2.53, 2.53, 2.53, 2.53, 2.53, 2.53, 2.53, 2.53]}, "next_atom_beyond_those_A": 3.58, "Voronoi_volume_A3": 11.4}, "nearest_atom_to_that_site_now_A": 2.49, "Li_to_that_A": 4.37, "over_the_lowest_form_eV": {"r²SCAN": 0.04}}], "lowest_form_over_the_lowest_state_of_Li_here_eV": {"r²SCAN": 1.12, "PBEsol": 1.21, "RPBE": 0.97}, "main_hops": [{"hop": 1, "between_forms": ["A", "A"], "atoms_that_move_A": [["Li", 2.26]], "Li_at_the_top": {"neighbours_A": {"Cu": [2.33, 2.33, 2.33, 2.33, 2.76, 2.76, 2.77, 2.77]}, "next_atom_beyond_those_A": 3.29, "Voronoi_volume_A3": 14.5, "Bader_charge_e": 0.85}, "top_over_its_two_ends_eV": {"r²SCAN": [0.29, 0.29]}, "top_over_the_lowest_form_eV": {"r²SCAN": 0.29}}, {"hop": 2, "between_forms": ["A", "D"], "atoms_that_move_A": [["Cu", 2.46]], "Cu_at_the_top": {"neighbours_A": {"Cu": [2.33, 2.33, 2.33, 2.34, 2.7, 2.73, 2.73, 2.74]}, "next_atom_beyond_those_A": 3.2, "Voronoi_volume_A3": 14.3, "Bader_charge_e": 0.06}, "top_over_its_two_ends_eV": {"r²SCAN": [0.77, 0.73]}, "top_over_the_lowest_form_eV": {"r²SCAN": 0.77}}], "lowest_route_in_any_direction": {"hops_in_a_repeat": 7, "repeat_A": 2.53, "highest_hop": 2, "migration_barrier_eV": {"r²SCAN": 0.77, "PBEsol": 0.78, "RPBE": 0.66}}}, {"defect": "Li as an interstitial, or on a site beside an interstitial Cu atom", "not_calculated": "The learned potential put this defect's forms, and any routes that it found, over 1 eV above another's."}], "at_the_interface": [{"defect": "Li on a site", "searched": {"PET-MAD": {"starts": 20, "forms": 4}, "r²SCAN": {"forms": 4}}, "forms": [{"form": "A", "Li": {"height_A": -3.23, "neighbours_A": {"Cu": [2.49, 2.49, 2.49, 2.54, 2.55, 2.55, 2.55, 2.55, 2.55, 2.58, 2.58, 2.58]}, "next_atom_beyond_those_A": 3.56, "Voronoi_volume_A3": 11.6, "from_the_nearest_Cu_site_A": 0.01, "Bader_charge_e": 0.84}, "over_the_lowest_form_eV": {"r²SCAN": 0.0}}, {"form": "B", "Li": {"height_A": -3.23, "neighbours_A": {"Cu": [2.48, 2.49, 2.52, 2.53, 2.53, 2.54, 2.54, 2.55, 2.57, 2.59, 2.59, 2.64]}, "next_atom_beyond_those_A": 3.41, "Voronoi_volume_A3": 11.7, "from_the_nearest_Cu_site_A": 0.03, "Bader_charge_e": 0.84}, "over_the_lowest_form_eV": {"r²SCAN": 0.02}}, {"form": "C", "Li": {"height_A": -1.33, "neighbours_A": {"Cu": [2.36, 2.4, 2.45, 2.48, 2.55, 2.55, 2.56, 2.57, 2.65], "Ta": [2.61]}, "next_atom_beyond_those_A": 3.37, "Voronoi_volume_A3": 12.4, "from_the_nearest_Cu_site_A": 0.28, "Bader_charge_e": 0.83}, "over_the_lowest_form_eV": {"r²SCAN": 0.09}}], "lowest_form_over_the_lowest_state_of_Li_here_eV": {"r²SCAN": 0.0, "PBEsol": 0.0, "RPBE": 0.0}}, {"defect": "Li in place of Cu, with one Cu vacancy", "searched": {"PET-MAD": {"starts": 96, "forms": 68, "paths": 250}, "r²SCAN": {"forms": 12, "paths": 7, "further_tops_looked_at": 10}}, "forms": [{"form": "A", "Li": {"height_A": -2.95, "neighbours_A": {"Cu": [2.49, 2.5, 2.52, 2.53, 2.56, 2.6, 2.64, 2.67, 2.7, 2.71, 2.75, 2.98, 3.03, 3.07]}, "next_atom_beyond_those_A": 3.65, "Voronoi_volume_A3": 12.8, "from_the_nearest_Cu_site_A": 0.31, "Bader_charge_e": 0.85}, "emptiest_Cu_site_before_it_was_emptied": {"height_A": -1.12, "neighbours_A": {"Cu": [2.36, 2.36, 2.36, 2.57, 2.57, 2.57, 2.7, 2.7, 2.7], "Ta": [2.82, 2.82, 2.82]}, "next_atom_beyond_those_A": 3.6, "Voronoi_volume_A3": 12.3}, "nearest_atom_to_that_site_now_A": 1.52, "Li_to_that_A": 4.15, "host_atoms_well_off_their_sites": 3, "over_the_lowest_form_eV": {"r²SCAN": 0.0}}, {"form": "B", "Li": {"height_A": -1.38, "neighbours_A": {"Cu": [2.39, 2.4, 2.4, 2.43, 2.51, 2.53, 2.58, 2.58, 2.89], "Ta": [2.58]}, "next_atom_beyond_those_A": 3.4, "Voronoi_volume_A3": 12.3, "from_the_nearest_Cu_site_A": 0.58, "Bader_charge_e": 0.83}, "emptiest_Cu_site_before_it_was_emptied": {"height_A": -1.16, "neighbours_A": {"Cu": [2.36, 2.48, 2.54, 2.54, 2.54, 2.55, 2.55, 2.61, 2.7], "Ta": [2.54]}, "next_atom_beyond_those_A": 3.12, "Voronoi_volume_A3": 12.6}, "nearest_atom_to_that_site_now_A": 1.64, "Li_to_that_A": 4.52, "over_the_lowest_form_eV": {"r²SCAN": 0.1}}, {"form": "C", "Li": {"height_A": -1.37, "neighbours_A": {"Cu": [2.37, 2.39, 2.4, 2.42, 2.57, 2.6, 2.62, 2.63, 2.65], "Ta": [2.58]}, "next_atom_beyond_those_A": 3.38, "Voronoi_volume_A3": 12.4, "from_the_nearest_Cu_site_A": 0.54, "Bader_charge_e": 0.83}, "emptiest_Cu_site_before_it_was_emptied": {"height_A": -1.16, "neighbours_A": {"Cu": [2.36, 2.48, 2.54, 2.54, 2.54, 2.55, 2.55, 2.61, 2.7], "Ta": [2.54]}, "next_atom_beyond_those_A": 3.12, "Voronoi_volume_A3": 12.6}, "nearest_atom_to_that_site_now_A": 1.66, "Li_to_that_A": 4.82, "over_the_lowest_form_eV": {"r²SCAN": 0.11}}, {"form": "D", "Li": {"height_A": -1.26, "neighbours_A": {"Cu": [2.31, 2.37, 2.53, 2.54, 2.61, 2.66, 2.66, 2.74], "Ta": [2.63]}, "next_atom_beyond_those_A": 3.05, "Voronoi_volume_A3": 13.5, "from_the_nearest_Cu_site_A": 0.41, "Bader_charge_e": 0.83}, "emptiest_Cu_site_before_it_was_emptied": {"height_A": -1.12, "neighbours_A": {"Cu": [2.36, 2.36, 2.36, 2.57, 2.57, 2.57, 2.7, 2.7, 2.7], "Ta": [2.82, 2.82, 2.82]}, "next_atom_beyond_those_A": 3.6, "Voronoi_volume_A3": 12.3}, "nearest_atom_to_that_site_now_A": 1.51, "Li_to_that_A": 3.99, "host_atoms_well_off_their_sites": 3, "over_the_lowest_form_eV": {"r²SCAN": 0.28}}, {"form": "E", "Li": {"height_A": -1.24, "neighbours_A": {"Cu": [2.21, 2.31, 2.33, 2.5, 2.5, 2.56, 2.59, 2.66], "Ta": [2.65]}, "next_atom_beyond_those_A": 3.07, "Voronoi_volume_A3": 12.2, "from_the_nearest_Cu_site_A": 0.36, "Bader_charge_e": 0.82}, "emptiest_Cu_site_before_it_was_emptied": {"height_A": -1.12, "neighbours_A": {"Cu": [2.36, 2.36, 2.36, 2.57, 2.57, 2.57, 2.7, 2.7, 2.7], "Ta": [2.82, 2.82, 2.82]}, "next_atom_beyond_those_A": 3.6, "Voronoi_volume_A3": 12.3}, "nearest_atom_to_that_site_now_A": 1.59, "Li_to_that_A": 2.71, "host_atoms_well_off_their_sites": 3, "over_the_lowest_form_eV": {"r²SCAN": 0.5}}], "main_hops": [{"hop": 1, "between_forms": ["D", "B"], "atoms_that_move_A": [["Cu", 2.07], ["Li", 2.02], ["Cu", 1.69], ["Cu", 1.04], ["Cu", 0.9], ["Cu", 0.87]], "Li_at_the_top": {"height_A": -1.24, "neighbours_A": {"Cu": [2.26, 2.34, 2.41, 2.51, 2.69], "Ta": [2.71]}, "next_atom_beyond_those_A": 2.93, "Voronoi_volume_A3": 14.7, "Bader_charge_e": 0.84}, "top_over_its_two_ends_eV": {"r²SCAN": [0.31, 0.49]}, "top_over_the_lowest_form_eV": {"r²SCAN": 0.59}}, {"hop": 2, "between_forms": ["E", "C"], "atoms_that_move_A": [["Cu", 1.94], ["Cu", 1.79], ["Cu", 1.21]], "Cu_at_the_top": {"height_A": -1.12, "neighbours_A": {"Cu": [2.34, 2.35, 2.42, 2.52, 2.63, 2.66], "Ta": [2.68, 2.71]}, "next_atom_beyond_those_A": 3.1, "Voronoi_volume_A3": 14.3, "Bader_charge_e": -0.21}, "top_over_its_two_ends_eV": {"r²SCAN": [0.15, 0.54]}, "top_over_the_lowest_form_eV": {"r²SCAN": 0.65}}], "lowest_route_along_[-101]": {"hops_in_a_repeat": 7, "repeat_A": {"[-101]": 2.53, "[1-21]": 4.38}, "highest_hop": 2, "migration_barrier_eV": {"r²SCAN": 0.65, "PBEsol": 0.67, "RPBE": 0.6}}, "lowest_route_along_[1-21]": {"hops_in_a_repeat": 7, "repeat_A": {"[-101]": 2.53, "[1-21]": 4.38}, "highest_hop": 2, "migration_barrier_eV": {"r²SCAN": 0.65, "PBEsol": 0.67, "RPBE": 0.6}}}, {"defect": "Li as an interstitial, or on a site beside an interstitial Cu atom", "no_result": "No form of it was relaxed at the interface in an otherwise unchanged host."}], "result": {"in the perfect crystal": {"carried_in_r²SCAN_by": "Li in place of Cu, with one Cu vacancy", "activation_energy_eV": {"r²SCAN": 1.89, "PBEsol": 2.0, "RPBE": 1.63}}, "along [-101]": {"carried_in_r²SCAN_by": "Li in place of Cu, with one Cu vacancy", "activation_energy_eV": {"r²SCAN": 1.21, "PBEsol": 1.34, "RPBE": 1.06}}, "along [1-21]": {"carried_in_r²SCAN_by": "Li in place of Cu, with one Cu vacancy", "activation_energy_eV": {"r²SCAN": 1.21, "PBEsol": 1.34, "RPBE": 1.06}}, "segregation_energy_eV_negative_if_bound": {"r²SCAN": -0.01, "PBEsol": -0.01, "RPBE": -0.01}, "easiest_top_over_the_lowest_state_in_the_perfect_crystal_eV": {"r²SCAN": 1.21, "PBEsol": 1.33, "RPBE": 1.04}, "easiest_direction_less_the_perfect_crystal_eV": {"r²SCAN": -0.67, "PBEsol": -0.66, "RPBE": -0.57}, "agreement": "The methods agree on the sign. In r²SCAN, PBEsol and RPBE the activation energy is lower along the interface. They span 0.10 eV, or 15% of the largest.", "with_the_segregation_energy_counted": {"about": "That difference plus the segregation energy is the change in the activation energy of the flux of Li, while it's dilute and in equilibrium with the perfect crystal. A strongly bound one soon fills its sites, and then gains less.", "easiest_direction_less_the_perfect_crystal_eV": {"r²SCAN": -0.68, "PBEsol": -0.67, "RPBE": -0.59}, "agreement": "The methods agree on the sign. In r²SCAN, PBEsol and RPBE that flux has a lower activation energy along the interface. They span 0.09 eV, or 13% of the largest."}, "log10_rates": {"about": "The common logarithm of (kT/h) exp(−E/kT), per second, with that activation energy as E. The prefactor is assumed, and entropies and correlation are left out, so it may be off by a few powers of ten.", "at_100_C": {"easiest direction": {"r²SCAN": -3.5, "PBEsol": -5.2, "RPBE": -1.4, "spread": 3.8}, "perfect crystal": {"r²SCAN": -12.6, "PBEsol": -14.1, "RPBE": -9.1, "spread": 5.0}}, "at_400_C": {"easiest direction": {"r²SCAN": 4.1, "PBEsol": 3.1, "RPBE": 5.2, "spread": 2.1}, "perfect crystal": {"r²SCAN": -1.0, "PBEsol": -1.8, "RPBE": 0.9, "spread": 2.7}}}}, "structures": {"of": "Li in place of Cu, with one Cu vacancy, at the interface, relaxed in r²SCAN", "cell_A": [[7.5849, 4.3791, 0.0], [-7.5849, 4.3791, 0.0], [0.0, 0.0, 25.7241]], "interface_at_z_A": 12.86, "symbols": "N N N Ta Ta Ta N N N Ta Ta Ta N N N Ta Ta Ta Cu Cu Cu Cu Cu Cu Cu Cu Cu Cu Cu Cu Ta Ta Ta N N N Ta Ta Ta N N N Ta Ta Ta Ta Ta Ta N N N Ta Ta Ta N N N Ta Ta Ta Ta Ta Ta N N N Ta Ta Ta N N N Ta Ta Ta Cu Cu Cu Cu Cu Cu Cu Cu Cu Cu Cu Cu Cu Cu Cu Cu Cu Cu Cu Cu Cu Cu Cu Cu Cu Cu Cu Cu Cu Cu Cu Cu Cu Cu Cu Cu Cu Cu Cu Cu Cu Cu Cu Cu Cu Cu Cu Cu Cu Cu Cu Cu Cu Cu Cu Cu Cu Cu Cu Cu Cu Cu Cu Cu Cu Cu Cu Cu Cu Cu Li", "lowest_form_A": [[2.48, 4.38, 21.23], [2.49, 1.46, 21.23], [-0.05, 2.93, 21.23], [1.62, 0.02, 22.7], [4.19, 1.46, 22.7], [1.63, 2.9, 22.7], [-0.05, 8.76, 21.23], [-0.04, 5.84, 21.23], [-2.58, 7.31, 21.23], [-0.9, 4.4, 22.7], [1.66, 5.84, 22.7], [-0.9, 7.28, 22.7], [5.01, 8.76, 21.23], [5.01, 5.84, 21.23], [2.48, 7.31, 21.23], [4.15, 4.4, 22.7], [6.72, 5.84, 22.7], [4.15, 7.28, 22.7], [0.8, 1.46, 24.98], [-0.38, 3.5, 25.01], [2.15, 3.8, 25.01], [3.15, 1.46, 25.01], [-1.73, 5.84, 24.98], [-2.91, 7.88, 25.01], [-0.38, 8.18, 25.01], [0.62, 5.84, 25.01], [3.32, 5.84, 24.98], [2.14, 7.88, 25.01], [4.68, 8.18, 25.01], [5.68, 5.84, 25.01], [1.62, -0.02, 13.95], [4.19, 1.45, 14.02], [1.66, 2.91, 13.94], [2.48, 4.37, 15.48], [2.48, 1.45, 15.45], [-0.04, 2.92, 15.44], [1.63, 0.0, 16.89], [4.16, 1.46, 16.91], [1.64, 2.92, 16.88], [5.01, 0.0, 18.36], [2.48, 1.46, 18.35], [-0.05, 2.92, 18.34], [1.64, 0.0, 19.8], [4.16, 1.46, 19.8], [1.64, 2.92, 19.8], [-0.9, 4.4, 14.02], [1.65, 5.84, 14.05], [-0.91, 7.28, 14.02], [-0.06, 8.76, 15.45], [-0.05, 5.84, 15.5], [-2.58, 7.3, 15.49], [-0.89, 4.38, 16.9], [1.64, 5.84, 16.92], [-0.89, 7.3, 16.91], [2.48, 4.38, 18.35], [-0.05, 5.84, 18.36], [-2.58, 7.3, 18.36], [-0.89, 4.38, 19.8], [1.64, 5.84, 19.8], [-0.89, 7.3, 19.8], [4.16, 4.38, 14.04], [6.68, 5.86, 13.95], [4.16, 7.29, 14.04], [5.01, 8.75, 15.49], [5.01, 5.84, 15.49], [2.48, 7.3, 15.49], [4.17, 4.38, 16.91], [6.7, 5.84, 16.89], [4.17, 7.3, 16.91], [7.54, 4.38, 18.35], [5.01, 5.84, 18.35], [2.48, 7.3, 18.35], [4.17, 4.38, 19.8], [6.7, 5.84, 19.8], [4.17, 7.3, 19.8], [2.04, 0.71, 1.38], [0.84, 2.92, 1.38], [3.32, 2.93, 1.37], [4.58, 0.78, 1.37], [3.33, 0.02, 3.45], [2.06, 2.2, 3.46], [-0.46, 2.21, 3.46], [0.79, 0.02, 3.46], [0.8, 1.48, 5.57], [-0.46, 3.67, 5.53], [2.05, 3.67, 5.53], [3.32, 1.48, 5.53], [2.07, 0.76, 7.65], [0.8, 2.95, 7.66], [3.32, 2.95, 7.6], [4.6, 0.74, 7.57], [3.37, -0.05, 9.65], [-0.5, 2.19, 9.79], [0.83, 0.01, 9.78], [2.37, 4.65, 11.84], [3.12, 0.94, 11.79], [0.76, 1.4, 11.82], [0.04, 3.68, 11.76], [-0.49, 5.09, 1.38], [-1.69, 7.3, 1.37], [0.8, 7.31, 1.37], [2.04, 5.16, 1.37], [0.8, 4.4, 3.45], [-0.46, 6.58, 3.44], [-3.0, 6.59, 3.44], [-1.73, 4.39, 3.44], [-1.73, 5.86, 5.5], [-3.0, 8.05, 5.5], [-0.46, 8.06, 5.53], [0.8, 5.87, 5.51], [-0.45, 5.16, 7.56], [-1.74, 7.33, 7.56], [0.8, 7.34, 7.6], [2.07, 5.13, 7.57], [0.83, 4.5, 9.66], [-0.52, 6.67, 9.62], [-3.0, 6.52, 9.61], [-1.64, 4.42, 9.62], [-0.81, 8.39, 11.74], [0.52, 6.28, 11.77], [-1.76, 5.84, 11.73], [-3.32, 7.56, 11.76], [4.57, 5.09, 1.38], [3.37, 7.3, 1.37], [5.86, 7.31, 1.37], [7.11, 5.16, 1.38], [5.85, 4.39, 3.44], [4.6, 6.57, 3.44], [2.07, 6.6, 3.44], [3.31, 4.39, 3.44], [3.33, 5.86, 5.5], [2.06, 8.06, 5.52], [4.6, 8.04, 5.51], [5.87, 5.86, 5.53], [4.59, 5.14, 7.56], [3.33, 7.32, 7.56], [5.87, 7.32, 7.6], [7.14, 5.14, 7.66], [5.78, 4.42, 9.63], [4.58, 6.63, 9.64], [2.04, 6.58, 9.64], [3.38, 4.44, 9.64], [5.13, 7.99, 11.76], [4.83, 5.6, 11.83], [2.74, 7.25, 11.85], [2.09, 2.33, 9.91]], "top_of_the_easiest_route_A": [[2.48, 4.38, 21.23], [2.49, 1.46, 21.23], [-0.05, 2.93, 21.23], [1.62, 0.02, 22.7], [4.19, 1.46, 22.7], [1.63, 2.9, 22.7], [-0.05, 8.76, 21.23], [-0.04, 5.84, 21.23], [-2.58, 7.31, 21.23], [-0.9, 4.4, 22.7], [1.66, 5.84, 22.7], [-0.9, 7.28, 22.7], [5.01, 8.76, 21.23], [5.01, 5.84, 21.23], [2.48, 7.31, 21.23], [4.15, 4.4, 22.7], [6.72, 5.84, 22.7], [4.15, 7.28, 22.7], [0.8, 1.46, 24.98], [-0.38, 3.5, 25.01], [2.15, 3.8, 25.01], [3.15, 1.46, 25.01], [-1.73, 5.84, 24.98], [-2.91, 7.88, 25.01], [-0.38, 8.18, 25.01], [0.62, 5.84, 25.01], [3.32, 5.84, 24.98], [2.14, 7.88, 25.01], [4.68, 8.18, 25.01], [5.68, 5.84, 25.01], [1.64, 0.03, 14.01], [4.2, 1.46, 14.0], [1.69, 2.91, 14.05], [2.5, 4.39, 15.5], [2.5, 1.46, 15.49], [-0.02, 2.93, 15.48], [1.65, 0.0, 16.91], [4.18, 1.46, 16.9], [1.65, 2.93, 16.92], [5.02, 0.0, 18.35], [2.49, 1.46, 18.36], [-0.04, 2.93, 18.35], [1.64, 0.0, 19.8], [4.17, 1.46, 19.8], [1.64, 2.92, 19.81], [-0.82, 4.37, 13.95], [1.68, 5.86, 14.02], [-0.9, 7.27, 13.98], [-0.04, 8.76, 15.48], [-0.03, 5.84, 15.46], [-2.57, 7.3, 15.48], [-0.88, 4.38, 16.89], [1.65, 5.85, 16.91], [-0.88, 7.3, 16.9], [2.49, 4.39, 18.36], [-0.04, 5.84, 18.35], [-2.56, 7.3, 18.35], [-0.88, 4.38, 19.8], [1.64, 5.84, 19.8], [-0.88, 7.3, 19.8], [4.18, 4.4, 14.04], [6.72, 5.84, 14.03], [4.19, 7.3, 13.96], [5.04, 8.76, 15.45], [5.02, 5.86, 15.48], [2.5, 7.32, 15.47], [4.18, 4.39, 16.91], [6.71, 5.84, 16.91], [4.18, 7.31, 16.89], [7.54, 4.38, 18.35], [5.02, 5.85, 18.35], [2.49, 7.3, 18.35], [4.17, 4.38, 19.8], [6.7, 5.84, 19.8], [4.17, 7.3, 19.8], [2.0, 0.69, 1.37], [0.8, 2.9, 1.38], [3.28, 2.91, 1.37], [4.53, 0.76, 1.37], [3.25, -0.02, 3.44], [1.99, 2.16, 3.44], [-0.54, 2.17, 3.45], [0.72, -0.02, 3.45], [0.7, 1.42, 5.52], [-0.58, 3.61, 5.52], [1.95, 3.62, 5.52], [3.22, 1.43, 5.5], [1.95, 0.69, 7.58], [0.65, 2.87, 7.59], [3.18, 2.88, 7.57], [4.44, 0.69, 7.55], [3.19, -0.05, 9.72], [1.86, 2.17, 9.65], [-0.7, 2.12, 9.66], [0.71, -0.02, 9.64], [2.71, 1.34, 11.83], [0.33, 2.06, 11.82], [-0.53, 5.07, 1.37], [-1.73, 7.28, 1.38], [0.76, 7.29, 1.37], [2.01, 5.14, 1.38], [0.72, 4.36, 3.44], [-0.53, 6.54, 3.45], [-3.07, 6.56, 3.44], [-1.81, 4.35, 3.44], [-1.84, 5.81, 5.5], [-3.1, 8.0, 5.51], [-0.57, 7.99, 5.52], [0.7, 5.81, 5.52], [-0.61, 5.08, 7.55], [-1.87, 7.26, 7.58], [0.67, 7.25, 7.61], [1.92, 5.06, 7.6], [0.56, 4.34, 9.64], [-0.66, 6.54, 9.68], [-3.2, 6.48, 9.62], [-1.91, 4.35, 9.57], [-0.03, 8.39, 11.85], [0.4, 5.91, 11.79], [-2.02, 5.64, 11.71], [-3.3, 7.63, 11.76], [4.53, 5.07, 1.37], [3.32, 7.28, 1.38], [5.82, 7.29, 1.37], [7.06, 5.13, 1.38], [5.78, 4.36, 3.44], [4.52, 6.54, 3.45], [1.99, 6.55, 3.46], [3.24, 4.36, 3.45], [3.22, 5.81, 5.54], [1.96, 7.99, 5.53], [4.48, 7.99, 5.52], [5.76, 5.8, 5.52], [4.47, 5.07, 7.6], [3.19, 7.25, 7.65], [5.7, 7.24, 7.58], [6.99, 5.06, 7.6], [5.72, 4.27, 9.68], [4.41, 6.51, 9.77], [1.88, 6.46, 9.73], [3.2, 4.31, 9.63], [5.71, 7.67, 11.74], [5.53, 5.33, 11.82], [3.2, 5.55, 11.78], [2.37, 7.69, 11.81], [1.78, 3.84, 11.6]]}, "notes_on_the_results": {"doubts": ["For Li in place of Cu, with one Cu vacancy, at the interface: in this narrow cell it can travel through its periodic image, by a closed row of displaced atoms or by leaving a part of itself behind, which is no lone defect's route. Such forms, and the hops whose proposed paths do so, were set aside. "]}, "run_times": ["search for forms and paths on the learned potential PET-MAD, 30 runs (107 to 148 atoms): 2 to 1,121 s each on 8 vCPUs (AMD EPYC, Intel Xeon).", "search for forms and paths on the learned potential PET-MAD, 4 runs (146 to 148 atoms): 2 to 2,522 s each on 16 vCPUs (AMD EPYC, Intel Xeon).", "force constants on the learned potential PET-MAD, from which DFT's optimiser starts, 22 runs (146 to 148 atoms): 44 to 278 s each on 8 vCPUs (AMD EPYC, Intel Xeon).", "r²SCAN relaxations of forms, paths and saddles in the DFT code, 29 runs (146 to 148 atoms): 12 to 251 s each on one H100.", "r²SCAN single point, with a search for lower electronic states, in the DFT code, 18 runs (107 to 147 atoms): 41 to 67 s each on one H100.", "PBEsol stresses of the perfect crystal, for its lattice, in the DFT code (1 atoms): 4 s on 16 vCPUs (AMD EPYC).", "PBEsol single point, with a search for lower electronic states, in the DFT code, 10 runs (107 to 147 atoms): 22 to 40 s each on one H100.", "RPBE stresses of the perfect crystal, for its lattice, in the DFT code (1 atoms): 5 s on 16 vCPUs (AMD EPYC).", "RPBE single point, with a search for lower electronic states, in the DFT code, 10 runs (107 to 147 atoms): 23 to 40 s each on one H100.", "r²SCAN single point, with a search for lower electronic states, in the DFT code (147 atoms): 59 s on one H200.", "PBEsol single point, with a search for lower electronic states, in the DFT code (147 atoms): 34 s on one H200.", "RPBE single point, with a search for lower electronic states, in the DFT code (147 atoms): 35 s on one H200.", "r²SCAN relaxations of forms, paths and saddles in the DFT code, 12 runs (107 to 108 atoms): 195 to 518 s each on 8 vCPUs (AMD EPYC 9755)."]}